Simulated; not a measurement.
{"formula": "Pt5AuZn4", "space_group": "P4/mmm", "property": "optical response and colour of a metal", "method": {"name": "r²SCAN", "program": "dft", "known_error": "In our tests on 21 metals, its reflectance near 633 nm missed the measured one by 4 percentage points in the median, but by 19 to 28 in copper, TiN and AuAl₂, and in an earlier test by 38 in VN."}, "notes": ["The spectrum is that of independent particles, without local fields or spin–orbit coupling. The free electrons' damping isn't calculated, but taken as 0.1 eV. The transitions between bands are smeared by 0.1 eV, and their lifetimes, which would smooth peaks and dips, are left out.", "A reflectance is a flat surface's at normal incidence, and the colour is that of its mirror reflection in daylight. They and ε are means over polarisations. The film is free-standing and has that mean ε, and the sunlight is AM1.5G. The sphere is far smaller than the wavelength, and a value for a range is a mean over photon energy.", "The lowest plasmon is taken as the first energy at which ε₁ rises through zero with an ε₂ under 2, or under 5 if that zero is sharp."], "structure": {"cell": {"a": 2.868, "c": 17.735}, "sites": [["Pt", "1a", 0, 0, 0], ["Pt", "2g", 0, 0, 0.1938], ["Pt", "2g", 0, 0, 0.3849], ["Au", "1d", 0.5, 0.5, 0.5], ["Zn", "2h", 0.5, 0.5, 0.0972], ["Zn", "2h", 0.5, 0.5, 0.2916]], "relaxed_in": "r²SCAN", "starting_structure": "a calculated one from the Alexandria database"}, "values": {"unscreened_plasma_energy_of_free_electrons_eV": 7.09, "least_unscreened_plasma_energy_over_polarisations_eV": 6.93, "polarisation_of_plasmon_and_onset": "none, as they are those of the mean ε", "lowest_plasmon_eV": null, "interband_onset_eV": null, "reflectance_percent": {"450 nm": 53, "550 nm": 59, "633 nm": 62, "650 nm": 63}, "permittivity_at_633_nm": {"ε1": -6.9, "ε2": 16}, "interband_ε2": {"0.5 eV": 37, "0.75 eV": 26, "1 eV": 17, "1.25 eV": 15, "1.5 eV": 16, "2 eV": 16, "3 eV": 10, "5 eV": 6.0}, "plasmonic_quality_−ε1/ε2_at_633_nm": 0.42, "colour_CIELAB": {"L*": 81, "a*": 0, "b*": 6, "C*": 6}, "sunlight_absorbed_by_an_opaque_piece_percent": 33, "daylight_through_a_10_nm_film_percent": 28, "width_of_hyperbolic_range_eV": 0.0, "absorption_of_a_small_sphere_in_water_um2_per_um3": {"400 to 700 nm": 20, "700 to 1350 nm": 5.2}, "mean_interband_ε2_from_800_to_2500_nm": 21}, "ground_state": {"method": "r²SCAN", "program": "dft", "energy_above_hull_meV_per_atom": 12, "magnetic_order": "none"}, "notes_on_the_results": {"notes": ["The free electrons' plasma energy is 7.09 eV (6.9 across c and 7.4 along c). The mean ε₁ first rises through zero at 4.52 eV, but with an ε₂ of 6.4 that is too damped to count as a plasmon. The mean ε has no plasmon up to 24 eV.", "The mean ε₂ of the transitions between bands is already over 1 at 0.3 eV, the lowest energy that is looked at, so no onset is given.", "At 633 nm, by axis, ε is −4.1 + 19i across c and −13 + 11i along c. Depending on the polarisation, it reflects 57% across c and 72% along c, a contrast of 15 points.", "The absorption of a small sphere of it in water has no strong, clear peak between 0.5 and 5 eV, but rises to 60 μm² per μm³ by 5 eV. The sphere's plasmon needs ε₁ near −3.5 and a small ε₂.", "From 4.38 eV to 4.62 eV, ε₁ is negative for one polarisation and positive for another. But to count as hyperbolic it has to be larger in size than ε₂ in both, and no such range is 0.05 eV wide. Within that stretch it comes nearest at 4.57 eV, where ε is 0.18 + 6.8i across c and −0.16 + 5.3i along c."]}, "run_times": {"this_property": ["r²SCAN single point with independent-particle optics (10 atoms, 484 k-points, 242-point k-mesh for the optics, 153 bands, k·p interpolation between the k-points): 3.4 min on 4 vCPUs (Intel Xeon)."]}}